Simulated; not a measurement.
{"formula": "MnCu3", "space_group": "P6_3/mmc", "property": "orbital make-up of the electronic states", "method": {"name": "r²SCAN, with Löwdin's projections of the states", "program": "our DFT code", "known_error": "In our tests on 61 crystals, our DFT code and VASP agreed within 0.05 eV on a centre and 1 point on a share nine times in ten, but another choice of orbitals often changes a share by 10 to 60% of itself, and typically moves a centre by 0.1 eV, or by 0.3 for an early metal's d and 0.7 for a metal's p."}, "notes": ["Our DFT code projects the states on free atoms' orbitals, made orthogonal by Löwdin's method, and our own script averages over energy, so counts and shares are approximate.", "A shell's centre is the mean energy of the middle 80% of its filled states, over all its element's atoms, and its marks are the means around their 10% and 90% points. Its count includes its share of the bonds, so a formally empty shell has one too.", "Energies are from the Fermi level, and states are counted down to −12 eV. A shell may have gaps between its marks, so its centre is a mean and needn't be a level. Weight in a distant band can pull a mark far out, and the centre too.", "Densities of states are of both spins, and are converged to about 5%, except beside narrow peaks and in dips. Those at the Fermi level are averaged over about 0.1 eV, so beside a steep edge they take in its tail.", "The remaining notes are on the crystal's structure and ground state.", "r²SCAN can give a metal moments that are too large, or that the real one lacks, and can choose the wrong order."], "caution": "Some of these results are doubtful; see the notes after them.", "values": {"filled_shells": {"Mn 3d": {"electrons_per_atom": 5.6, "centre_eV": -3.3, "lower_mark_eV": -5.1, "upper_mark_eV": -1.5}, "Cu 3d": {"electrons_per_atom": 9.8, "centre_eV": -3.2, "lower_mark_eV": -4.6, "upper_mark_eV": -2.0}}, "states_at_the_fermi_level_per_eV_per_atom": 0.4, "mean_states_per_eV_per_atom_in_ranges_from_the_fermi_level": {"−1.5 to 0 eV": 0.39, "−0.3 to 0 eV": 0.41, "0 to 0.3 eV": 0.39, "0 to 1.5 eV": 0.45}, "shares_at_the_fermi_level_percent": {"Mn 3d": 28, "Cu 3d": 19, "the rest": 54}, "states_at_the_fermi_level_per_eV_per_atom_of_its_element": {"Mn 3d": 0.45, "Cu 3d": 0.1}}, "structure": {"cell": {"a": 5.192, "c": 4.228}, "sites": [["Mn", "2c", "1/3", "2/3", 0.25], ["Cu", "6h", 0.8363, 0.6726, 0.25]], "relaxed_in": "r²SCAN", "starting_structure": "a calculated one from the Materials Project"}, "ground_state": {"method": "r²SCAN", "program": "our DFT code", "energy_above_hull_meV_per_atom": 35, "magnetic_order": "antiferromagnetic"}, "notes_on_the_results": {"notes": ["Within 1.5 eV of the Fermi level the density of states, per eV and atom and averaged over about 0.1 eV, is highest (0.65) at +1.45 eV. Within 1.5 eV of the Fermi level it is lowest (0.30) at −0.80 eV.", "The rest of the states lies in shells that aren't named, such as most elements' outer s, or in no orbital, as between the atoms. At the Fermi level it is so large that the named shells are a poor description. Most metals' empty p shells aren't projected on, so their neighbours' counts and shares take in part of that weight.", "The remaining notes are on the crystal's structure and ground state.", "In its magnetic order, a distortion strains the crystal by up to 0.2% and shifts atoms by up to 0.03 Å, which is averaged out in the structure that is given."]}, "run_times": {"this_property": ["Our DFT code, r²SCAN single point with density of states (32 atoms, 144 k-points, 896-point k-mesh for the density of states, spin-polarised): 4.3 min on 16 vCPUs (AMD EPYC)."]}}